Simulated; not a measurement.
{"formula": "NaBiO3", "space_group": "R-3", "property": "relaxed structure and ground state", "method": {"name": "LDA", "program": "dft", "in_general": "The crystal is relaxed with density functional theory in a plane-wave PAW code, using LDA, the local density approximation, with spin. DFT starts from a learned potential's guess (PET-MAD or PET-OMat) where that lies near the starting structure, and from the starting structure too where the guess goes far. A few collinear magnetic orders are tried wherever a moment survives, and the relaxation keeps the starting symmetry unless such an order lowers it. All this is at 0 K, for perfectly ordered crystals, without zero-point energy, spin–orbit coupling, a Hubbard U or long-range dispersion forces.", "caveats": ["Its PAW files were made for PBE, and in tests two programs' LDA formation energies typically differed by 0.01 eV per atom, and by 0.02 in oxides."]}, "values": {"volume_Å3_per_atom": 13.76, "density_g_per_cm3": 6.76, "formation_energy_eV_per_atom": -1.407, "band_gap_eV": 1.32, "least_direct_gap_eV": 1.47, "magnetic_order": "none"}, "structure": {"cell": {"a": 5.541, "c": 15.519}, "sites": [["Na", "6c", 0, 0, 0.1385], ["Bi", "6c", 0, 0, 0.3444], ["O", "18f", 0.019, 0.3869, 0.9238]], "relaxed_in": "LDA", "starting_structure": "a measured one from the Crystallography Open Database", "before_relaxation": {"space_group": "R-3", "cell": {"a": 5.567, "c": 15.989}, "sites": [["Na", "6c", 0, 0, 0.1446], ["Bi", "6c", 0, 0, 0.3428], ["O", "18f", 0.0174, 0.3888, 0.9256]]}}, "measured": ["Measured at an unlisted temperature: a = 5.567 Å and c = 15.989 Å (Kumada et al., Materials Research Bulletin 35, 2397, 2000; COD 1526788). The relaxed volume is 3.8% smaller. In the measured cell, the relaxed fractional coordinates put every atom within 0.10 Å of its measured place."], "notes_on_the_results": {"notes": ["Relaxed NaBiO₃: space group R-3, 10 atoms in the primitive cell, 13.76 Å³ per atom, 6.76 g/cm³", "Neighbours: Na has 6 O (3 at 2.31 and 3 at 2.48 Å) [NaO₆ octahedron, angles 71 to 104°]. Bi has 6 O (3 at 2.08 and 3 at 2.14 Å) [BiO₆ octahedron, angles 81 to 98°]. O has 2 Bi at 2.08 and 2.14 Å and 2 Na at 2.31 and 2.48 Å. The shortest Na–Bi distance is 3.20 Å, Bi–Bi 3.22 Å and Na–Na 3.32 Å.", "Formation energy: −1.407 eV per atom, from bcc Na (space group Im-3m), rhombohedral Bi (space group R-3m) and O₂ molecules.", "Magnetism: no moments survive from a start with parallel spins.", "Band gap (LDA): 1.32 eV, indirect, from a point near k = (0.53, −0.39, 0.33) to Γ. The least direct gap is 1.47 eV, at Γ. Here k is in the reciprocal axes of the conventional cell."]}, "run_times": {"this_calculation": ["LDA single point, 2 runs (10 atoms): 6 s (81 k-points, spin-polarised) and 7 s (320 k-points) on 4 vCPUs (Intel Xeon).", "LDA relaxation (10 atoms, 81 k-points, 6 steps): 6 s on 4 vCPUs (Intel Xeon).", "LDA single point with band energies, 2 runs (10 atoms, 4×4×4 k-mesh): 6 s (bands at 41 k-points) and 7 s (bands at 89 k-points) on 4 vCPUs (Intel Xeon).", "Together these used 2.1 vCPU-minutes."]}}